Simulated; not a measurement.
{"formula": "HfAlSi", "space_group": "Cmcm", "property": "Bader charges", "method": {"name": "r²SCAN, with Bader's analysis of the density", "program": "our DFT code", "known_error": "In our tests on over 100 crystals, our DFT code's and VASP's mean charges of an element differed by 0.01 e in the median, and by about 0.3 e at most, in perchlorates, where our DFT code's match a calculation with all the electrons."}, "notes": ["A Bader charge is not an oxidation state: in a salt it's usually smaller, and in an alloy it also counts how the atoms share the space.", "Our own script averages the atoms' charges, and gives any maximum of the density on a bond between two like atoms of a non-metal or metalloid to those atoms.", "Electrons between the atoms, as in an electride, count as an atom's unless the density has a maximum there.", "The values leave out spin–orbit coupling."], "structure": {"cell": {"a": 3.841, "b": 14.154, "c": 3.732}, "sites": [["Hf", "4c", 0, 0.0917, 0.25], ["Al", "4c", 0, 0.7499, 0.25], ["Si", "4c", 0, 0.4357, 0.25]], "relaxed_in": "r²SCAN", "starting_structure": "a calculated one from the Alexandria database"}, "values": {"mean_charges_e": {"Hf": 1.18, "Al": -0.11, "Si": -1.07}, "mean_basin_volumes_Å3": {"Hf": 14.8, "Al": 16.7, "Si": 19.2}}, "ground_state": {"method": "r²SCAN", "program": "our DFT code", "energy_above_hull_meV_per_atom": 88, "magnetic_order": "none"}, "run_times": {"this_property": ["Our DFT code, r²SCAN single point with Bader charges (6 atoms, 972 k-points): 22 s on 4 vCPUs (AMD EPYC)."]}}